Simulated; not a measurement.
{"formula": "Pd8SnGe2", "space_group": "Immm", "property": "orbital make-up of the electronic states", "method": {"name": "r²SCAN, with Löwdin's projections of the states", "program": "our DFT code", "known_error": "In our tests on 61 crystals, our DFT code and VASP agreed within 0.05 eV on a centre and 1 point on a share nine times in ten, but another choice of orbitals often changes a share by 10 to 60% of itself, and typically moves a centre by 0.1 eV, or by 0.3 for an early metal's d and 0.7 for a metal's p."}, "notes": ["Our DFT code projects the states on free atoms' orbitals, made orthogonal by Löwdin's method, and our own script averages over energy, so counts and shares are approximate.", "A shell's centre is the mean energy of the middle 80% of its filled states, over all its element's atoms, and its marks are the means around their 10% and 90% points. Its count includes its share of the bonds, so a formally empty shell has one too.", "Energies are from the Fermi level, and states are counted down to −12 eV, or −17 for Sn 5s, Sn 5p, Ge 4s and Ge 4p. A shell may have gaps between its marks, so its centre is a mean and needn't be a level. Weight in a distant band can pull a mark far out, and the centre too.", "Densities of states are of both spins, and are converged to about 5%, except beside narrow peaks and in dips. Those at the Fermi level are averaged over about 0.1 eV, so beside a steep edge they take in its tail.", "The rest of the states lies in shells that aren't named, such as most elements' outer s, or in no orbital, as between the atoms. Most metals' empty p shells aren't projected on, so their neighbours' counts and shares take in part of that weight.", "These states are calculated without spin–orbit coupling, which would split Sn 5p."], "values": {"filled_shells": {"Pd 4d": {"electrons_per_atom": 9.3, "centre_eV": -3.08, "lower_mark_eV": -5.1, "upper_mark_eV": -1.3}, "Sn 5s": {"electrons_per_atom": 1.3, "centre_eV": -8.26, "lower_mark_eV": -9.4, "upper_mark_eV": -1.9}, "Sn 5p": {"electrons_per_atom": 2.5, "centre_eV": -4.3, "lower_mark_eV": -6.1, "upper_mark_eV": -1.1}, "Ge 4s": {"electrons_per_atom": 1.4, "centre_eV": -9.35, "lower_mark_eV": -10.6, "upper_mark_eV": -2.5}, "Ge 4p": {"electrons_per_atom": 2.7, "centre_eV": -4.2, "lower_mark_eV": -6.0, "upper_mark_eV": -0.9}}, "states_at_the_fermi_level_per_eV_per_atom": 0.28, "mean_states_per_eV_per_atom_in_ranges_from_the_fermi_level": {"−1.5 to 0 eV": 0.69, "−0.3 to 0 eV": 0.29, "0 to 0.3 eV": 0.28, "0 to 1.5 eV": 0.35}, "shares_at_the_fermi_level_percent": {"Pd 4d": 50, "Ge 4p": 21, "Sn 5p": 11, "Ge 4s": 3, "Sn 5s": 2, "the rest": 13}, "states_at_the_fermi_level_per_eV_per_atom_of_its_element": {"Pd 4d": 0.19, "Sn 5s": 0.065, "Sn 5p": 0.32, "Ge 4s": 0.051, "Ge 4p": 0.31}}, "structure": {"cell": {"a": 3.959, "b": 7.104, "c": 12.209}, "sites": [["Pd", "4g", 0, 0.3036, 0], ["Pd", "4i", 0, 0, 0.1487], ["Pd", "8l", 0, 0.2205, 0.3343], ["Sn", "2b", 0, 0.5, 0.5], ["Ge", "4j", 0.5, 0, 0.3223]], "relaxed_in": "r²SCAN", "starting_structure": "a calculated one from the Alexandria database"}, "ground_state": {"method": "r²SCAN", "program": "our DFT code", "energy_above_hull_meV_per_atom": 38, "magnetic_order": "none"}, "notes_on_the_results": {"notes": ["Within 1.5 eV of the Fermi level the density of states, per eV and atom and averaged over about 0.1 eV, is highest (1.19) at the lower end of that range. Within 1.5 eV of the Fermi level it is lowest (0.27) at +0.10 eV."]}, "run_times": {"this_property": ["Our DFT code, r²SCAN single point with density of states (11 atoms, 10×10×10 k-mesh, 17×17×17 k-mesh for the density of states): 36 s on 16 vCPUs (AMD EPYC)."]}}